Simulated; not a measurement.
{"formula": "Cs2TlUI8", "space_group": "P-1", "property": "magnetic ordering temperature, exchange couplings and magnons", "method": {"name": "r²SCAN+U (U = 1 eV on uranium) fit to collinear orders' energies, with a classical Monte Carlo", "program": "The DFT code and UppASD 6.0.2", "known_error": "Our tests had too few crystals with such spins to give its error."}, "notes": ["The couplings are from the energies of collinear orders, with the relaxed crystal held. 12 runs were made, in cells of up to 24 atoms. The k-meshes have 16 to 18 points.", "The Curie–Weiss temperature is much rougher than an ordering temperature, and can have the wrong sign where couplings compete.", "With the same couplings, quantum spins S would have mean-field and Curie–Weiss temperatures (S + 1)/S times as large as these classical ones.", "With a U the couplings and magnons may still be too strong. Classical spins order too low, which can hide that in the temperature.", "The remaining notes are on the crystal's structure and ground state.", "The ground state's moments on uranium are the spins alone, without the orbital moments that spin–orbit coupling brings. The real moments on uranium, and their order, may be quite different, or they may vanish.", "In our tests on UO₂, CeO₂ and CeF₃, the gap in r²SCAN+U was about 1 to 3 eV too narrow (against the measured gaps in Chen and Kaltsoyannis, J. Phys. Chem. C 126, 11426, 2022; Lukens et al., Chemical Science, 2023; and Itoh et al., Journal of Luminescence, 2009).", "r²SCAN+U can choose the wrong magnetic order, or give one to a crystal that really has none."], "caution": "Some of these results are doubtful; see the notes after them.", "structure": {"cell": {"a": 7.362, "b": 9.436, "c": 10.203, "alpha": 93.52, "beta": 112.23, "gamma": 103.48}, "sites": [["Cs", "2i", 0.1551, 0.5473, 0.7973], ["Tl", "1a", 0, 0, 0], ["U", "1b", 0, 0, 0.5], ["I", "2i", 0.2083, 0.8724, 0.3469], ["I", "2i", 0.255, 0.2971, 0.5196], ["I", "2i", 0.2726, 0.3558, 0.1186], ["I", "2i", 0.3009, 0.9759, 0.7839]], "relaxed_in": "r²SCAN+U (U = 1 eV on uranium)", "starting_structure": "a calculated one from the Alexandria database"}, "values": {"neel_temperature_K": null}, "ground_state": {"method": "r²SCAN+U", "program": "dft", "energy_above_hull_meV_per_atom": 91, "magnetic_order": "antiferromagnetic"}, "notes_on_the_results": {"notes": ["The fit is too poor for any of the figures below to be given as a value. Such a misfit comes from couplings of more than two spins, from orbitals that are filled differently in different orders, or from longer couplings than could be fitted.", "They are fitted to E = −Σ J e·e over pairs of unit vectors, so a positive J favours parallel spins. There are 3 couplings, out to 10.1 Å, which take in those of longer bonds. Of the couplings, 1 is too small to tell from none, and taken as none. The fit misses the energies by 0.34 meV per spin, where those energies span 2.4 meV per spin. The spins are U 1.0 μB, as their shares of the net moment when all are parallel. Spin–orbit coupling is left out, and the functional describes the f moments of U badly, so what follows may be far from the truth.", "The chief couplings in meV, each with the first atom's number of such neighbours and how their spins lie: U–U −0.40 (2 at 7.36 Å, opposed), −0.62 (2 at 10.07 Å, opposed).", "All of one atom's couplings add up to: U +2.05 meV. In such a sum each counts as positive where it favours this order. In the model, parallel spins lie 2.0 meV per spin above this order, with the structure held.", "In the model this order is stable against every small turn, so no spiral, canting or other order lies lower.", "In a classical Monte Carlo (UppASD) it orders at 3.3 K, against 7.9 K in mean field. In one direction its order has next to no stiffness, since its layers or chains are hardly coupled or since couplings cancel, and a lone layer or chain of such spins never quite orders. So the Monte Carlo's figure is only an estimate: the temperature at which the order spreads across the finite sample that was simulated, or across one of its layers. Whether and where the real crystal orders would depend on its anisotropy and on quantum fluctuations, which are left out. The Curie–Weiss temperature is −7.9 K for these classical spins.", "Magnons, by UppASD's linear spin-wave theory without anisotropy: their band is 4.1 meV wide, and long waves travel at 5.0 km/s in the fastest direction. The long waves' speed in the slowest direction couldn't be settled. But the long waves depend too much on distant couplings for that to be given as a value.", "The remaining notes are on the crystal's structure and ground state.", "The ground state's band edges weren't searched for again with spin–orbit coupling, so its gap with that may be too wide."]}, "run_times": {"this_property": ["r²SCAN+U single point, 12 runs (24 atoms, spin-polarised): from 1.9 min to 4.8 min (both of those: 18 k-points) on 16 vCPUs, summing to 36 min.", "UppASD, classical Heisenberg Monte Carlo temperature scan with the model's ground state and spin waves (2 spins and 4 couplings per cell, supercells of some thousands of spins): 46 s on 16 vCPUs (AMD EPYC).", "Together these used 9.7 vCPU-hours."]}}